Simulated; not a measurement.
{"formula": "Hf2Se3S3", "space_group": "Pm", "property": "Bader charges", "method": {"name": "r²SCAN+rVV10, with Bader's analysis of the density", "program": "our DFT code", "known_error": "In our tests on over 100 crystals, our DFT code's and VASP's mean charges of an element differed by 0.01 e in the median, and by about 0.3 e at most, in perchlorates, where our DFT code's match a calculation with all the electrons."}, "notes": ["Sites are numbered by element in the order of the structure's list, and are given only where an element's atoms differ by 0.05 e or more.", "A Bader charge is not an oxidation state: in a salt it's usually smaller, and in an alloy it also counts how the atoms share the space.", "Our own script averages the atoms' charges, and gives any maximum of the density on a bond between two like atoms of a non-metal or metalloid to those atoms.", "The values leave out spin–orbit coupling."], "caution": "The crystal's structure or ground state is in some doubt; see the notes after the results.", "values": {"mean_charges_e": {"Hf": 2.08, "Se": -0.81, "S": -0.58}, "charges_of_unlike_sites_e": {"Se1": -0.33, "Se2": -1.05, "Se3": -1.04, "S1": -0.68, "S2": -0.54, "S3": -0.53}, "mean_basin_volumes_Å3": {"Hf": 12.5, "Se": 25.9, "S": 25.6}}, "structure": {"cell": {"a": 5.304, "b": 3.669, "c": 9.308, "beta": 97.9}, "sites": [["Hf", "1a", 0, 0, 0], ["Hf", "1b", 0.425, 0.5, 0.6785], ["Se", "1a", 0.1709, 0, 0.4957], ["Se", "1a", 0.4748, 0, 0.8953], ["Se", "1b", 0.9495, 0.5, 0.7838], ["S", "1a", 0.5958, 0, 0.5216], ["S", "1b", 0.238, 0.5, 0.1625], ["S", "1b", 0.8454, 0.5, 0.1655]], "relaxed_in": "r²SCAN+rVV10", "starting_structure": "a calculated one from the Materials Project"}, "ground_state": {"method": "r²SCAN+rVV10", "program": "our DFT code", "energy_above_hull_meV_per_atom": 63, "magnetic_order": "none"}, "notes_on_the_results": {"notes": ["The remaining notes are on the crystal's structure and ground state.", "At its size, the gap in r²SCAN+rVV10 is typically 20 to 40% too narrow, by our tests, and can be under half the real one."]}, "run_times": {"this_property": ["Our DFT code, r²SCAN+rVV10 single point with Bader charges (8 atoms, 210 k-points): 44 s on 4 vCPUs (AMD EPYC)."]}}